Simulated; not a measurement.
{"series": "Guests making the same hops into vacancies of amorphous W₃₆Si₁₄N₅₀, in which only the guest changes", "guest": "Zr", "host": "amorphous W₃₆Si₁₄N₅₀", "what": "One Zr atom on a site of W, hopping into a vacancy of that site's element beside it. A real glass needn't diffuse by vacancies, which can close up, above all when it's warm.", "method": "Plane-wave PAW DFT in our DFT code, in neutral cells at the host's own lattice, with a Gaussian smearing of 0.1 eV and no vibrational terms. r²SCAN relaxed the atoms to about 0.025 eV/Å, and ran climbing-image elastic bands to 0.06, at the one k-point (¼, ¼, ¼) and without the program's default test that a top has only one unstable direction. Its energies are single points with a search for lower electronic states, on a shifted 2×2×2 mesh, with a smooth cutoff centred on 510 eV, and are extrapolated to no smearing. PBEsol and RPBE have the same structures, scaled to the host's volume in that functional, with no relaxation or search of their own, so a very low barrier can come out negative. They start from r²SCAN's state, or for a foreign guest from V to Ni afresh, with a moment on it.", "search": "The learned potential PET-MAD-S 1.6 tried 24 random vacancies, each with up to three of its nearest like atoms. 24 stayed open at both ends of a hop with a barrier, and each took its easiest such hop. r²SCAN ran 12 of them for the host's own atom, and these are among those that it confirmed. So they aren't a fair sample of all its sites, and probably favour that atom over a guest. A guest starts from that atom's band. The potential also relaxed three bowed paths for it, and r²SCAN ran the lowest that went another way, if that was about as low. Other neighbours' hops, and the vacancy's way back round the guest, weren't tried.", "definitions": "The substitution energy is that of exchanging a host atom for the guest, with both elements as reservoirs. It and the binding count from any lower state to which the host relaxed once its atom was put back (host_settled_by_eV). A vacancy's formation energy is against its own element too. The binding is positive where the guest makes the vacancy cheaper to form. The barrier is the path's top over its start. The activation over the host's own atom is the guest's barrier, less that atom's on the same hop and less the binding. An element's reference is its crystal, relaxed in each functional: hexagonal close-packed Zr; body-centred cubic W. A rate is (kT/h) exp(−barrier/kT), with that prefactor assumed, for a guest that is already at the start. It ignores the hop back, and so is no rate of diffusion. Neighbours lie within 0.45 Å of the sum of the two covalent radii. Charges and volumes are Bader's, and are null where the program warned of unstable basins at or beside the guest, and for Be, whose charges proved erratic. Moments are Hirshfeld's, and in a host that is otherwise no magnet a small one on the cell alone may be an artefact. atoms_near lists those within 3.6 Å of the guest, by their x, y and z from it in Å. band is at the one k-point, and gives each image's distance of the guest from its start in Å, and its energy in eV. Of the other bands, an unfinished one was usually stopped as too high, so its top is no saddle, and one to no well ends under 0.05 eV below its top. band's_warnings are the program's own codes. estimated_change_at_a_relaxed_volume_eV comes from the pressures and the bulk modulus, and isn't included in any value.", "lab_check": "This sort of host hasn't been checked. In metallic glasses, changes between guests in the main method's mean activation over the host's own atom missed those in measured activation energies of diffusion by 105% of their size.", "known_errors": "Sites differ, and one guest's barriers in one host scatter by a median 60% of their mean. A missed path leaves a barrier too high. Twice as many bowed paths from another seed moved 48 barriers by a mean of 0.000 eV (0.0% of their mean size). Going from the one k-point to the mesh moved 1309 barriers of voids and vacancies by a mean of 0.05 eV (5% of their mean size), and a 3×3×3 mesh then moved 16 voids' barriers by a mean of 0.02 eV (1% of their mean size). VASP's r²SCAN, on the same structures, differed from 23 barriers by a mean of 0.005 eV (0.5% of their mean size). The test of a top's order left 13 voids' barriers unchanged, 12 of them in metallic glasses. Three more, in trial cells of nitrides, gave no comparison, as the repeat found a lower start. No larger cell was tried.", "the_host": {"cells": "3 periodic cells with no surface, chosen from four or five for a low energy and no strong Bragg peak, though so small a cell can be partly ordered or demixed. Learned potentials quenched them from the melt (NEP89, under 1 GPa, at about 100 K/ps; PET-MAD-S 1.6 at about 200 K/ps), with springs to keep hot anions from pairing. The learned PET-MAD-S 1.6 annealed each briefly and kept whichever of 410 or more local disturbances, swaps of unlike atoms among them, lowered it, and r²SCAN relaxed it to about zero stress. Such a glass can still settle further, and a deposited film can be more porous, less pure or crystalline.", "atoms_in_a_cell": {"N": 56, "Si": 16, "W": 40}, "in_r²SCAN_without_spin": {"density_g_cm3": 10.64, "one_cell's_rough_bulk_modulus_GPa": 210, "states_at_the_Fermi_level_per_eV_and_atom": 0.23}}, "over_the_hops": {"on_W_sites": {"substitution_energy_eV": {"count": 4, "mean": {"r²SCAN": -2.45, "PBEsol": -2.23, "RPBE": -2.24}, "r²SCAN's_range": [-3.17, -1.86], "r²SCAN's_standard_error": 0.34, "methods'_agreement_beyond_0.05_eV": {"on_each_member's_sign": {"agree": 4, "disagree": 0}, "on_each_pair's_order": {"agree": 5, "disagree": 0, "too_close_to_tell": 1}}}, "barrier_eV": {"count": 3, "mean": {"r²SCAN": 1.28, "PBEsol": 1.35, "RPBE": 1.23}, "r²SCAN's_range": [0.45, 2.02], "r²SCAN's_standard_error": 0.45, "methods'_agreement_beyond_0.05_eV": {"on_each_member's_sign": {"agree": 3, "disagree": 0}, "on_each_pair's_order": {"agree": 3, "disagree": 0}}}, "activation_over_the_host's_own_atom_eV": {"count": 2, "mean": {"r²SCAN": -1.06, "PBEsol": -0.97, "RPBE": -0.91}, "r²SCAN's_range": [-1.82, -0.3], "r²SCAN's_standard_error": 0.76, "methods'_agreement_beyond_0.05_eV": {"on_each_member's_sign": {"agree": 2, "disagree": 0}, "on_each_pair's_order": {"agree": 1, "disagree": 0}}}}}, "hops": [{"hop": 1, "cell": 1, "between_sites_of": "W", "no_barrier": "From both sites the guest relaxed to within 1 Å of one place, so it makes no hop between them.", "left_the_site": "With no vacancy beside it, the guest slid 1.5 Å off the site.", "no_binding": "The guest's places with and without the vacancy are 3.4 Å apart, so the difference between two sites would count as binding.", "doubts": ["At the start, the guest lies over 1 Å from its place in the hop of the host's own atom."], "substitution_energy_eV": {"r²SCAN": -3.17, "PBEsol": -3.04, "RPBE": -2.8}, "in_r²SCAN": {"with_no_vacancy": {"distance_from_the_site_Å": 1.5, "neighbours": {"N": {"count": 5, "shortest_Å": 2.16, "mean_Å": 2.38}, "Si": {"count": 3, "shortest_Å": 2.72, "mean_Å": 3.01}, "W": {"count": 8, "shortest_Å": 3.0, "mean_Å": 3.28}}, "charge_e": 1.93, "volume_Å³": 13.2, "moment_μB": 0.0, "cell's_moment_μB": 0.3}, "at_the_start": {"neighbours": {"N": {"count": 4, "shortest_Å": 2.16, "mean_Å": 2.23}, "Si": {"count": 4, "shortest_Å": 2.66, "mean_Å": 3.1}, "W": {"count": 5, "shortest_Å": 3.11, "mean_Å": 3.25}}, "charge_e": 2.04, "volume_Å³": 13.4, "moment_μB": 0.0, "atoms_near": "N 1.38 1.20 1.16; N -1.40 1.03 1.33; N -1.63 0.44 -1.49; N 1.75 0.35 -1.50; Si 1.16 0.05 2.40; N -2.87 -1.05 0.15; W -1.45 -0.49 2.71; W -0.86 -1.47 -2.66; W -3.02 0.95 0.17; Si 3.11 -0.38 -0.61; W -1.76 -2.59 0.77; Si 1.27 -2.36 -1.80; Si -1.07 1.45 -2.76; Si 1.86 1.95 -2.08; N 0.20 2.51 -2.33; Si 2.63 2.29 0.69; W -1.41 3.05 1.20"}}}, {"hop": 2, "cell": 1, "between_sites_of": "W", "barrier_eV": {"r²SCAN": 2.02, "PBEsol": 1.97, "RPBE": 1.68}, "end_over_start_eV": {"r²SCAN": 0.8, "RPBE": 0.62}, "substitution_energy_eV": {"r²SCAN": -2.89, "PBEsol": -2.51, "RPBE": -2.65}, "activation_over_the_host's_own_atom_eV": {"r²SCAN": -0.3, "PBEsol": -0.32, "RPBE": -0.24}, "log10_of_the_hop's_rate_per_s": {"100 °C": {"r²SCAN": -14.3, "PBEsol": -13.7, "RPBE": -9.8, "spread": 4.5}, "400 °C": {"r²SCAN": -1.9, "PBEsol": -1.6, "RPBE": 0.6, "spread": 2.5}}, "in_r²SCAN": {"with_no_vacancy": {"distance_from_the_site_Å": 0.2, "neighbours": {"N": {"count": 5, "shortest_Å": 2.12, "mean_Å": 2.28}, "Si": {"count": 1, "shortest_Å": 2.88, "mean_Å": 2.88}, "W": {"count": 9, "shortest_Å": 2.89, "mean_Å": 3.32}}, "charge_e": 2.06, "volume_Å³": 12.0, "moment_μB": 0.0, "cell's_moment_μB": 0.6}, "at_the_start": {"neighbours": {"N": {"count": 5, "shortest_Å": 2.06, "mean_Å": 2.17}, "Si": {"count": 1, "shortest_Å": 3.1, "mean_Å": 3.1}, "W": {"count": 8, "shortest_Å": 3.1, "mean_Å": 3.34}}, "charge_e": 2.29, "volume_Å³": 11.4, "moment_μB": 0.0, "cell's_moment_μB": 0.3, "atoms_near": "N -0.08 -2.05 -0.16; N -1.91 0.53 -0.60; N 0.36 1.44 -1.58; N 1.91 1.03 0.65; N -1.15 0.13 1.96; N 1.79 -1.51 1.76; W 0.54 -0.41 3.02; W -0.14 -2.27 -2.10; Si 2.96 0.55 -0.74; N -1.24 -0.71 -2.77; W -1.41 1.32 -2.62; W -2.94 0.97 1.07; W 0.39 -3.04 1.40; Si 1.75 2.74 0.98; Si 2.93 -0.13 1.76; W 1.71 0.68 -2.97; W -2.92 -1.06 -1.68; N 0.49 2.80 2.12"}, "at_the_top": {"neighbours": {"N": {"count": 5, "shortest_Å": 2.03, "mean_Å": 2.33}, "W": {"count": 9, "shortest_Å": 2.85, "mean_Å": 3.32}}, "charge_e": 2.11, "volume_Å³": 12.3, "moment_μB": 0.0, "atoms_near": "N -1.22 1.27 -1.01; N 1.02 -1.61 -0.77; N -0.33 1.03 1.86; N 2.19 1.59 0.08; N -2.00 -1.63 -0.88; W 1.86 0.33 2.13; W -2.25 1.82 0.62; W 1.50 -2.36 1.09; W -2.16 -0.30 -2.24; N -0.94 -2.59 1.50; W 0.71 -1.57 -2.63; N -0.40 -0.04 -3.27; N 3.10 -1.19 1.11; W -2.05 0.32 2.92"}, "moving_most_across_the_top": "the guest", "at_the_end": {"neighbours": {"N": {"count": 5, "shortest_Å": 2.16, "mean_Å": 2.2}, "W": {"count": 9, "shortest_Å": 2.84, "mean_Å": 3.12}}, "charge_e": 2.04, "volume_Å³": 11.5, "moment_μB": 0.0, "cell's_moment_μB": 0.2}, "jump_Å": 2.31, "neighbours_left_behind": 6, "other_atoms_that_moved_over_1_Å": [], "band": [[0.0, 0.0], [0.0, 0.18], [0.1, 0.35], [0.2, 0.57], [0.5, 1.19], [1.1, 1.96], [1.9, 0.97], [2.2, 0.66], [2.2, 0.56], [2.2, 0.58], [2.3, 0.72]], "band's_warnings": ["neb_end_point"], "moved_with_spin": false, "rise_in_the_cell's_pressure_from_start_to_top_GPa": 0.01, "estimated_change_at_a_relaxed_volume_eV": {"barrier": 0.0}}}, {"hop": 3, "cell": 2, "between_sites_of": "W", "no_binding": "Beside the vacancy the guest led to an arrangement that is lower for the host's own atom too, and that gain would count as binding.", "barrier_eV": {"r²SCAN": 1.38, "PBEsol": 1.55, "RPBE": 1.49}, "end_over_start_eV": {"r²SCAN": -1.73, "PBEsol": -1.16, "RPBE": -1.59}, "substitution_energy_eV": {"r²SCAN": -1.86, "PBEsol": -1.69, "RPBE": -1.76}, "log10_of_the_hop's_rate_per_s": {"100 °C": {"r²SCAN": -5.8, "PBEsol": -8.0, "RPBE": -7.3, "spread": 2.2}, "400 °C": {"r²SCAN": 2.8, "PBEsol": 1.5, "RPBE": 2.0, "spread": 1.3}}, "in_r²SCAN": {"with_no_vacancy": {"distance_from_the_site_Å": 0.1, "neighbours": {"N": {"count": 4, "shortest_Å": 2.14, "mean_Å": 2.27}, "Si": {"count": 3, "shortest_Å": 2.63, "mean_Å": 2.85}, "W": {"count": 8, "shortest_Å": 2.84, "mean_Å": 3.18}}, "charge_e": null, "moment_μB": 0.0, "cell's_moment_μB": 0.5}, "at_the_start": {"neighbours": {"N": {"count": 4, "shortest_Å": 2.07, "mean_Å": 2.28}, "Si": {"count": 3, "shortest_Å": 2.61, "mean_Å": 2.88}, "W": {"count": 7, "shortest_Å": 2.91, "mean_Å": 3.26}}, "charge_e": null, "moment_μB": 0.0, "atoms_near": "N 1.06 -1.44 1.04; N -0.05 0.70 -2.11; N -0.34 -1.74 -1.38; N 1.16 1.24 1.95; Si -1.59 1.95 0.67; Si 0.53 -0.87 -2.58; W -2.67 -0.50 1.04; W 0.04 2.59 -1.46; W 2.47 -1.73 -0.40; W 1.70 2.55 0.63; W 2.63 -0.20 1.83; Si -1.99 -2.01 -1.60; N -2.53 -2.29 0.08; N 2.28 -0.98 -2.37; N 2.06 2.34 -1.44"}, "at_the_top": {"neighbours": {"N": {"count": 4, "shortest_Å": 2.04, "mean_Å": 2.46}, "Si": {"count": 1, "shortest_Å": 2.57, "mean_Å": 2.57}, "W": {"count": 8, "shortest_Å": 2.83, "mean_Å": 3.28}}, "charge_e": 1.86, "volume_Å³": 14.1, "moment_μB": 0.0, "atoms_near": "N 1.14 -1.69 -0.06; N 1.40 1.29 0.90; Si -1.63 1.84 -0.74; W -2.76 -0.58 -0.16; W 2.74 -0.28 0.68; N -0.20 -1.54 -2.38; N -0.62 1.32 2.44; W 1.83 2.55 -0.52; W 0.45 2.82 1.81; N -1.13 -1.17 2.98; W 2.33 -1.89 -1.64; W -2.36 1.71 1.79; N 2.21 -1.32 2.37; N -2.44 -2.28 -1.10; W 0.08 2.50 -2.53"}, "moving_most_across_the_top": "the guest", "at_the_end": {"neighbours": {"N": {"count": 5, "shortest_Å": 2.11, "mean_Å": 2.19}, "Si": {"count": 1, "shortest_Å": 3.02, "mean_Å": 3.02}, "W": {"count": 8, "shortest_Å": 2.97, "mean_Å": 3.17}}, "charge_e": 2.14, "volume_Å³": 11.7, "moment_μB": 0.0}, "jump_Å": 2.63, "neighbours_left_behind": 9, "other_atoms_that_moved_over_1_Å": [], "band": [[0.0, 0.0], [0.0, -0.02], [0.5], [1.2], [2.1, -0.31], [2.6, -1.41], [2.6, -1.64], [2.6, -1.73]], "band's_warnings": ["neb_end_point"], "moved_with_spin": false, "rise_in_the_cell's_pressure_from_start_to_top_GPa": -0.13, "estimated_change_at_a_relaxed_volume_eV": {"barrier": 0.0}}}, {"hop": 4, "cell": 3, "between_sites_of": "W", "barrier_eV": {"r²SCAN": 0.45, "PBEsol": 0.53, "RPBE": 0.51}, "end_over_start_eV": {"r²SCAN": -0.43, "PBEsol": -0.25, "RPBE": -0.3}, "substitution_energy_eV": {"r²SCAN": -1.89, "PBEsol": -1.7, "RPBE": -1.74}, "activation_over_the_host's_own_atom_eV": {"r²SCAN": -1.82, "PBEsol": -1.61, "RPBE": -1.58}, "log10_of_the_hop's_rate_per_s": {"100 °C": {"r²SCAN": 6.8, "PBEsol": 5.7, "RPBE": 6.0, "spread": 1.1}, "400 °C": {"r²SCAN": 9.8, "PBEsol": 9.2, "RPBE": 9.4, "spread": 0.6}}, "in_r²SCAN": {"with_no_vacancy": {"distance_from_the_site_Å": 0.3, "neighbours": {"N": {"count": 4, "shortest_Å": 2.07, "mean_Å": 2.17}, "Si": {"count": 3, "shortest_Å": 2.88, "mean_Å": 3.02}, "W": {"count": 5, "shortest_Å": 2.78, "mean_Å": 2.94}}, "charge_e": 1.97, "volume_Å³": 11.7, "moment_μB": 0.0}, "at_the_start": {"neighbours": {"N": {"count": 4, "shortest_Å": 2.01, "mean_Å": 2.11}, "Si": {"count": 4, "shortest_Å": 2.92, "mean_Å": 3.12}, "W": {"count": 4, "shortest_Å": 2.94, "mean_Å": 3.05}}, "charge_e": 2.17, "volume_Å³": 11.7, "moment_μB": 0.0, "cell's_moment_μB": 0.5, "atoms_near": "N 1.79 -0.91 -0.15; N 0.34 1.93 0.61; N -0.09 0.26 -2.15; N -0.07 -1.40 1.69; Si -1.08 -2.71 0.24; W -1.68 -0.23 2.40; Si -1.11 2.76 0.41; W -2.07 0.84 -2.01; W 1.36 -2.66 0.59; W -2.97 -1.18 -0.46; Si 1.89 2.59 0.59; Si 0.85 -0.86 -3.06; N -2.27 1.92 1.45; Si 3.13 -0.87 -1.17; N 3.05 1.49 0.89"}, "at_the_top": {"neighbours": {"N": {"count": 5, "shortest_Å": 2.04, "mean_Å": 2.24}, "Si": {"count": 2, "shortest_Å": 2.77, "mean_Å": 3.03}, "W": {"count": 2, "shortest_Å": 2.98, "mean_Å": 3.01}}, "charge_e": 2.27, "volume_Å³": 12.4, "moment_μB": 0.0, "atoms_near": "N 1.14 -1.47 -0.83; N -0.56 1.96 -0.20; N -0.90 -1.58 1.06; N 1.90 1.16 0.10; Si 1.00 2.57 -0.16; N -0.88 0.06 -2.64; W 0.27 -2.97 -0.01; W -2.51 -0.38 1.67; N 1.06 -0.39 2.85; Si 2.39 -1.12 -1.96; Si -2.06 2.63 -0.27; Si -1.99 -2.77 -0.80; Si 3.52 0.58 -0.14"}, "moving_most_across_the_top": "the guest", "at_the_end": {"neighbours": {"N": {"count": 5, "shortest_Å": 2.06, "mean_Å": 2.13}, "Si": {"count": 1, "shortest_Å": 2.74, "mean_Å": 2.74}, "W": {"count": 5, "shortest_Å": 3.02, "mean_Å": 3.32}}, "charge_e": 2.29, "volume_Å³": 11.5, "moment_μB": 0.0, "cell's_moment_μB": 0.3}, "jump_Å": 2.03, "neighbours_left_behind": 6, "other_atoms_that_moved_over_1_Å": [], "band": [[0.0, 0.0], [0.2, 0.09], [0.4, 0.14], [0.8, 0.18], [1.2, 0.38], [1.7, -0.2], [2.0, -0.5]], "moved_with_spin": false, "rise_in_the_cell's_pressure_from_start_to_top_GPa": 0.26, "estimated_change_at_a_relaxed_volume_eV": {"barrier": -0.01}}}], "run_times": ["r²SCAN relaxations and elastic bands in our DFT code, for a hop into a vacancy, 4 runs (111 atoms): 37 to 59 s each on one H200.", "searches for lower electronic states, and single points in r²SCAN, PBEsol and RPBE, in our DFT code, 6 runs (111 to 112 atoms): 36 to 115 s each on one H200.", "a search for paths on the learned potential PET-MAD-S 1.6, 4 runs (111 atoms): 95 to 515 s each on 4 vCPUs (AMD EPYC, Intel Xeon).", "r²SCAN relaxations and elastic bands in our DFT code, for a hop into a vacancy, 4 runs (111 atoms): 19 to 45 s each on one H100.", "searches for lower electronic states, and single points in r²SCAN, PBEsol and RPBE, in our DFT code, 9 runs (111 to 112 atoms): 30 to 110 s each on one H100.", "r²SCAN relaxations in our DFT code, of a guest on the host's site, 4 runs (112 atoms): 141 to 239 s each on 8 vCPUs (AMD EPYC 9755).", "r²SCAN relaxation of an element's crystal in our DFT code, 2 runs (1 to 2 atoms): 9 to 12 s each on 8 vCPUs (AMD EPYC).", "PBEsol relaxation of an element's crystal in our DFT code, 2 runs (1 to 2 atoms): 7 to 8 s each on 8 vCPUs (AMD EPYC).", "RPBE relaxation of an element's crystal in our DFT code, 2 runs (1 to 2 atoms): 8 to 9 s each on 8 vCPUs (AMD EPYC)."]}